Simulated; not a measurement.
{"formula": "HfRhSn", "space_group": "P-62m", "property": "relaxed structure and formation energy", "method": {"name": "r²SCAN", "program": "dft", "known_error": "On alloys and other crystals with few anions or none in our tests, it missed measured formation enthalpies by 0.05 eV per atom and volumes by 1.5% on average. Its competing phases and elements may have used one too. Put on one zero, their energies agreed within 0.13 meV per atom in nine of ten, but about one magnetic run in fifty ended in another state."}, "notes": ["A learned potential took the relaxation's first steps, and DFT finished it. No distortion of lower symmetry was looked for, except any that an order of spins or orbitals brings, so the crystal may be unstable against one.", "The values with spin–orbit coupling rest on a further run, with no atom moved. All the others leave it out.", "The hull is built from a list of measured and predicted phases of these elements, in the same method. Most of those were relaxed by a learned potential and then loosely by DFT, which in a few left the potential's cell as it was.", "In our tests the cohesive energies of 22 transition metals missed by 0.4 eV per atom on average, and a compound carries its elements' errors in proportion.", "The states at the Fermi level are averaged over about 0.1 eV.", "A label such as Rh1 counts that element's sites, in the structure's order.", "The formation energy is relative to hcp Hf, fcc Rh and grey Sn.", "A real form can lie above another if it is made at high pressure or temperature. DFT can also misrank two forms, as r²SCAN puts rutile above anatase, and hcp Co above bcc.", "r²SCAN puts grey tin, the reference for Sn, about 0.1 eV per atom too far below white tin, the metal (against the real difference in Mehl et al., arXiv:2010.07168). So a metal's formation energy can be about 0.1 eV too high for each Sn atom, as our fit to measured intermetallics also finds, with a wide scatter. That changes its energy above the hull only where elemental Sn is a competing phase."], "structure": {"cell": {"a": 7.345, "c": 3.597}, "sites": [["Hf", "3f", 0.3956, 0, 0], ["Rh", "1a", 0, 0, 0], ["Rh", "2d", "1/3", "2/3", 0.5], ["Sn", "3g", 0.7312, 0, 0.5]], "relaxed_in": "r²SCAN", "before_relaxation": {"source": "a calculated one from the Materials Project", "space_group": "P-62m", "cell": {"a": 7.274, "c": 3.597}, "sites": [["Hf", "3f", 0.3962, 0, 0], ["Rh", "1a", 0, 0, 0], ["Rh", "2d", "1/3", "2/3", 0.5], ["Sn", "3g", 0.7309, 0, 0.5]]}}, "values": {"formation_energy_eV_per_atom": -0.756, "energy_above_hull_meV_per_atom": 17, "cohesive_energy_eV_per_atom": 5.78, "band_gap_eV": 0.0, "states_at_fermi_level_per_eV_per_atom": 0.25, "unenhanced_sommerfeld_coefficient_mJ_per_K2_per_mol_of_atoms": 0.58, "density_g_per_cm3": 11.86, "volume_Å3_per_atom": 18.67, "magnetic_order": "none", "formation_energy_with_spin_orbit_eV_per_atom": -0.755, "band_gap_with_spin_orbit_eV": 0.0, "states_at_fermi_level_with_spin_orbit_per_eV_per_atom": 0.25, "dimensions_of_bonding": 3, "is_polar": false, "nearest_neighbours_Å": {"Rh–Sn": 2.67, "Hf–Rh": 2.88}, "neighbours": {"Hf": "5 Rh (4 at 2.88 and 1 at 2.91 Å), 6 Sn (2 at 3.05 and 4 at 3.14 Å) and 2 Hf at 3.60 Å", "Rh1": "6 Sn at 2.67 Å and 3 Hf at 2.91 Å", "Rh2": "3 Sn at 2.72 Å and 6 Hf at 2.88 Å", "Sn": "4 Rh (2 at 2.67 and 2 at 2.72 Å) and 6 Hf (2 at 3.05 and 4 at 3.14 Å)"}, "shortest_distances_of_other_pairs_Å": {"Sn–Sn": 3.42, "Rh–Rh": 3.6}, "lowest_mixture_of_other_formulas": [{"formula": "Hf2Rh3Sn2", "space_group": "R3m", "share_of_atoms": 0.778, "formation_energy_eV_per_atom": -0.844, "structure_is_by_analogy": true}, {"formula": "Hf5Sn4", "space_group": "P6_3/mcm", "share_of_atoms": 0.167, "formation_energy_eV_per_atom": -0.436, "structure_is_from": "the Materials Project"}, {"formula": "HfSn2", "space_group": "P6_222", "share_of_atoms": 0.056, "formation_energy_eV_per_atom": -0.264, "structure_is_from": "the Materials Project"}], "energy_above_that_mixture_meV_per_atom": -12}, "notes_on_the_results": {"notes": ["The crystal lies 17 meV per atom above another structure of this formula, one from the Materials Project in space group P-62c. That structure has a formation energy of −0.773 eV per atom and 18.6 Å³ per atom, and is listed with 18 atoms in its primitive cell. On its own mesh of k-points, that structure's gap is zero in r²SCAN. The Materials Project or the COD lists a sample in that space group.", "The relaxed crystal is itself among the listed phases, one from the Materials Project, and the Materials Project or the COD lists a sample in its space group.", "No lower state came from starting with parallel spins."]}, "run_times": {"relaxation_and_ground_state": ["The learned potential PET-MAD, first guess at the structure, which DFT may not use (9 atoms): 15 s on 4 vCPUs (AMD EPYC).", "r²SCAN single point, 5 runs (9 atoms): from 12 s (250 k-points, light settings) to 26 s (686 k-points) on 4 vCPUs (AMD EPYC), summing to 90 s.", "r²SCAN relaxation (9 atoms, 275 k-points, 5 steps): 21 s on 4 vCPUs (AMD EPYC).", "r²SCAN single point with band energies (9 atoms, 297 k-points, bands at 132 k-points): 16 s on 16 vCPUs (AMD EPYC).", "r²SCAN single point with density of states (9 atoms, 128 k-points, 1,024-point k-mesh for the density of states): 18 s on 4 vCPUs (AMD EPYC).", "r²SCAN+SOC single point with density of states (9 atoms, 128 k-points, 1,024-point k-mesh for the density of states): 28 s on 16 vCPUs (AMD EPYC).", "Together these used 21 vCPU-minutes."]}}